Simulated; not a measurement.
{"formula": "NdPO4", "space_group": "P2_1/c", "property": "the elastic constants, and the bulk, shear and Young's moduli", "method": {"name": "small strains, starting from the crystal as relaxed in PBE", "program": "our DFT code", "run_in": "PBE", "as_run": ["Our DFT code strained the relaxed crystal, in PBE."], "in_general": "The cell is strained slightly along each independent direction, its atoms are relaxed, and the elastic constants are read from the stresses, in the ground state's own method and magnetic order. The moduli are Hill's means for a dense polycrystal at 0 K. They say how a perfect crystal gives at first, and nothing of when it yields or breaks. Our DFT code, VASP or ABINIT gives the forces and stresses, and our own scripts fit the constants to them. Outside our DFT code they also relax the atoms, and they correct VASP's stress for its cutoff.", "caveats": ["Our PAW files hold the 4f electrons of Nd in the core, as those of a trivalent ion, so its 4f moments and levels are left out unless a method treats that shell by name."]}, "notes": ["Our DFT code strained the relaxed crystal, in PBE."], "structure": {"cell": {"a": 6.455, "b": 7.053, "c": 8.209, "beta": 125.76}, "sites": [["Nd", "4e", 0.1878, 0.1567, 0.2848], ["P", "4e", 0.3079, 0.6607, 0.1973], ["O", "4e", 0.1166, 0.669, 0.6183], ["O", "4e", 0.1875, 0.5041, 0.2504], ["O", "4e", 0.3388, 0.6012, 0.0301], ["O", "4e", 0.4156, 0.2105, 0.125]], "relaxed_in": "PBE", "starting_structure": "a measured one from the Crystallography Open Database"}, "values": {"bulk_modulus_in_GPa": 111, "shear_modulus_in_GPa": 54, "Young's_modulus_in_GPa": 139}, "notes_on_the_results": {"notes": ["Elastic constants in GPa (atoms relaxed under strains of about 1%, x along a and y in the plane of a and b): C₁₁ = 237, C₁₂ = 69.4, C₁₃ = 74.5, C₂₂ = 198, C₂₃ = 69.4, C₃₃ = 159, C₄₄ = 51.2, C₅₅ = 49.6, C₆₆ = 49.8, C₁₅ = −0.2, C₂₅ = −16.6, C₃₅ = −13.3, C₄₆ = −11.1.", "A polycrystal, by Hill's mean: bulk modulus 111 GPa, shear modulus 53.8 GPa, Young's modulus 139 GPa, Poisson's ratio 0.29."]}, "run_times": {"this_calculation": ["Our DFT code, PBE relaxation in a fixed cell for the elastic constants, 9 runs (24 atoms, 60 k-points): from 6 s (2 steps) to 59 s (6 steps) on 16 vCPUs, summing to 4.1 min."]}}